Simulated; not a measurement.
{"formula": "C8H24FeGe4N2S10", "space_group": "I-4", "property": "band gap", "method": {"name": "HSE06, without phonons or spin–orbit coupling", "program": "dft", "known_error": "In our tests on 44 magnetic insulators of 3d metals, HSE06 missed the measured gap, mostly an edge of absorption, by 0.7 eV on average, and was usually too wide."}, "notes": ["Whether the gap is direct is judged in the zone of the magnetic cell, which is twice as large as the crystal's primitive cell and folds its bands.", "HSE06 can open a false gap in a magnetic chalcogenide, pnictide or intermetallic compound of V, Cr, Fe, Co or Ni that is really a metal, or make a real gap far too wide: in one of our tests three times the measured one.", "Excitations within a partly filled d shell can absorb light far below this gap.", "The remaining notes are on the crystal's structure and ground state.", "r²SCAN+rVV10 can choose the wrong magnetic order, or give one to a crystal that really has none."], "structure": {"cell": {"a": 9.368, "c": 14.181}, "sites": [["N", "2a", 0, 0, 0], ["N", "2c", 0, 0.5, 0.25], ["H", "8g", -0.0265, 0.151, 0.1058], ["H", "8g", 0.0702, 0.8539, 0.8966], ["H", "8g", 0.0628, 0.6414, 0.1445], ["H", "8g", 0.1014, 0.6244, 0.3536], ["H", "8g", 0.0501, 0.283, 0.2343], ["H", "8g", 0.2003, 0.9001, 0.9838], ["Fe", "2b", 0, 0, 0.5], ["Ge", "8g", 0.0684, 0.6797, 0.6603], ["C", "8g", 0.0306, 0.3748, 0.1889], ["C", "8g", 0.06, 0.1146, 0.0609], ["S", "4f", 0, 0.5, 0.5653], ["S", "8g", 0.1152, 0.2461, 0.7479], ["S", "8g", 0.146, 0.1592, 0.421]], "relaxed_in": "r²SCAN+rVV10", "starting_structure": "a calculated one from the Materials Project"}, "values": {"band_gap_eV": 3.04, "gap_type": "indirect", "least_direct_gap_eV": 3.12}, "ground_state": {"method": "r²SCAN+rVV10", "program": "dft", "energy_above_hull_meV_per_atom": 60, "band_gap_eV": 1.06, "magnetic_order": "antiferromagnetic"}, "notes_on_the_results": {"notes": ["The remaining notes are on the crystal's structure and ground state.", "The spins lie 9.4 Å or more apart and hardly couple, so they would be paramagnetic at all but the lowest temperatures."]}, "run_times": {"this_property": ["HSE06 single point with band energies (98 atoms, 4 k-points, bands at 3 k-points, spin-polarised): 84 s on 32 vCPUs (AMD EPYC)."]}}